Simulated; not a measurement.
{"material": "amorphous SiO₂/largely crystalline HfO₂ with an oxide layer of 75% Zr and 25% Sn", "family": "dipole layers between amorphous silica and largely crystalline hafnia", "design": {"dopant": "Zr", "codopant": "Sn", "share": 25}, "added_cations_1e14_per_cm2": {"Sn": 1.81, "Zr": 5.44}, "method": "Learned potentials made this structure. NEP89 quenched the two films, and PET-MAD relaxed them, and then, with every mass set to 25 u, melted the middle of the stack at 5000 K, held it at 3200 K for 4.5 ps, cooled it to 1400 K in 9 ps and then to 100 K, and relaxed it. r²SCAN at 500 eV (PAW, Γ point, dipole correction) then relaxed it for up to 12 steps, towards 0.12 eV/Å. Atoms tagged 0 stayed where the potentials put them, and those tagged 2 moved as one body. The undoped stacks' and crystalline oxides' values were calculated beforehand in the DFT code, with the same PAW files. A threshold shift is the vacuum step of a blank, which is the same stack with a layer of HfO₂, less this stack's.", "check_against_measurements": "This method missed its check: for six elements, differences between mean shifts were 0.32 V off, where 0.25 was allowed and predicting no change gives 0.44. That supports a large change's direction, and not its size. The other quantities are unchecked. No measured shift was compared for Sn. No measured shift was compared for Zr.", "limits": "There is no silicon channel, gate metal or fixed charge, and the layer was put at the interface by hand. The potentials have no explicit long-range electrostatics. PET-MAD's energies favour large dipoles more than r²SCAN's do, so it probably exaggerates differences between layers. The slab's free faces can set its gap. The melt's height is fixed by an assumed volume for each oxide, which the added thickness mostly repeats.", "note": "This is one small glass. Its step scatters from glass to glass by 0.6 to 1.2 V, depending on the layer, so only the mean of many is a prediction. A state's shares are as the DFT code divides it among the atoms, and another division would give other shares.", "zero_of_the_shifts": "The blank only adds HfO₂ to HfO₂, which should shift nothing, yet its vacuum step lies 0.26 ± 0.05 V from that of the stack with no layer, for an unknown cause. So the zero of these shifts is unsure by about that much, and those from the blank were mostly more negative than the measured ones. This layer's mean shift is negative from the blank and positive from the stack with no layer, so the calculation doesn't show which way it moves a threshold.", "threshold_shift_of_all_cells_V": {"mean": -0.15, "standard_error": 0.069, "cells": 124, "mean_from_the_stack_with_no_layer": 0.107}, "r2SCAN": {"vacuum_step_hafnia_less_silica_eV": -0.876, "slab_gap_eV": 1.163, "highest_filled_state_shares": {"O": 0.95, "Si": 0.01, "Hf": 0.05, "Sn": 0.0, "Zr": 0.0}, "lowest_empty_state_shares": {"O": 0.5, "Si": 0.0, "Hf": 0.01, "Sn": 0.46, "Zr": 0.02}, "threshold_shift_V": -0.814, "largest_force_left_eV_per_angstrom": 0.329, "dopants": {"Sn": {"effective_coordination_number": 4.66, "oxygen_bond_angstrom": 2.03, "share_of_its_oxygens_on_Si": 0.38, "share_of_its_oxygens_on_Hf": 0.25}, "Zr": {"effective_coordination_number": 5.14, "oxygen_bond_angstrom": 2.074, "share_of_its_oxygens_on_Si": 0.54, "share_of_its_oxygens_on_Hf": 0.27}}, "Si_O_Si_bridges": 39, "oxygens_on_one_Si": 18, "O_O_bonds": 0}, "structure_from_the_learned_potentials": {"cell_angstrom": [10.5, 10.5, 29.0], "elements": "O O O O O O O O O Si O O Si Si O Si Si Si O O O O O O O Si O O O O O Si O O O O O O O O O O Si Si Si O Si O O O Si O O O Si Si O O Si Si Si O Si O Si Si O O Si O Si Si O Hf O O O O O O O Hf Hf O O O Hf Hf O Hf O O O Hf Hf O Hf O O O Hf O O O O O O Hf O O O O Hf O O Hf O Hf Hf O O O O Hf O Hf O O O O O Hf O Hf Hf O Hf Hf O Hf O Hf O O O O Sn O Zr Zr O O Zr O O O O Sn Zr O O O Zr O O O O Zr", "tags": "100100010010101110101101110110001101111000110010000000101110111110110000222121121221112121122211111112121211212221111122122112111222221221222122111111111111111111111111", "positions_angstrom": [[0.395, 0.522, 11.264], [7.977, 2.748, 6.763], [0.426, 9.484, 7.345], [5.69, 0.603, 14.103], [2.584, 2.646, 5.636], [4.185, 0.449, 6.097], [9.515, 9.741, 5.159], [1.729, 5.778, 9.808], [2.039, 4.202, 7.662], [7.746, 1.691, 7.959], [2.111, 5.074, 15.186], [6.371, 1.012, 7.502], [3.185, 1.894, 8.967], [0.568, 9.525, 5.719], [2.958, 9.904, 12.219], [5.087, 4.402, 9.214], [1.842, 5.941, 11.427], [9.56, 9.828, 8.133], [6.272, 10.426, 10.286], [1.297, 8.131, 5.222], [8.682, 5.81, 10.107], [2.189, 2.403, 10.089], [8.597, 4.931, 5.522], [8.276, 5.278, 12.547], [7.49, 2.109, 9.5], [4.832, 9.32, 17.268], [0.085, 3.268, 6.134], [9.705, 3.452, 11.25], [5.044, 4.422, 10.838], [8.351, 9.051, 7.378], [9.152, 0.88, 7.963], [5.559, 10.349, 6.755], [6.403, 9.392, 16.738], [9.645, 8.75, 12.214], [2.138, 6.81, 7.397], [2.551, 7.339, 11.818], [9.625, 9.332, 9.646], [4.363, 0.25, 17.941], [3.934, 2.381, 12.191], [9.245, 4.48, 8.105], [2.243, 1.184, 7.788], [7.773, 6.522, 7.473], [9.393, 5.036, 11.397], [3.7, 8.496, 11.923], [9.147, 3.828, 6.597], [1.614, 5.299, 5.339], [4.179, 3.969, 12.155], [8.038, 7.598, 5.136], [1.598, 0.23, 5.386], [6.657, 4.666, 8.732], [1.607, 3.85, 6.143], [4.051, 5.562, 8.655], [10.165, 6.702, 6.502], [6.602, 9.758, 5.615], [7.098, 1.23, 10.823], [1.216, 6.734, 6.062], [4.175, 9.143, 15.798], [4.373, 8.585, 10.408], [4.947, 9.815, 9.555], [2.69, 1.112, 6.218], [8.399, 5.552, 14.129], [7.47, 4.548, 15.016], [9.709, 9.907, 11.15], [3.862, 0.544, 9.644], [0.695, 5.869, 15.234], [8.066, 5.465, 8.653], [4.421, 2.963, 8.667], [8.486, 0.538, 11.44], [8.619, 6.443, 6.1], [5.19, 9.317, 7.987], [2.451, 5.576, 8.41], [8.099, 9.102, 5.766], [5.526, 4.06, 22.047], [4.056, 7.56, 23.434], [2.761, 2.314, 23.809], [3.85, 4.062, 17.628], [5.203, 9.31, 23.86], [6.794, 5.749, 20.242], [9.803, 7.944, 18.953], [8.056, 4.062, 21.857], [9.351, 2.322, 19.987], [6.643, 5.81, 22.338], [1.392, 2.313, 22.334], [1.639, 2.276, 20.187], [6.446, 4.02, 18.223], [1.512, 9.381, 20.139], [1.393, 9.312, 22.332], [0.39, 6.092, 18.649], [10.454, 2.31, 23.861], [3.028, 0.513, 19.7], [5.077, 2.712, 15.833], [2.762, 9.315, 23.807], [2.76, 5.816, 23.808], [4.056, 0.56, 23.437], [7.989, 3.984, 19.642], [4.916, 4.179, 13.615], [2.917, 4.074, 19.57], [4.092, 2.326, 19.483], [5.02, 5.98, 16.143], [1.303, 2.168, 13.218], [3.995, 4.484, 15.568], [2.806, 7.562, 21.85], [4.049, 9.396, 20.215], [5.201, 5.81, 23.859], [10.04, 9.394, 16.329], [8.01, 5.813, 23.813], [9.076, 3.563, 17.864], [5.337, 2.323, 17.832], [0.276, 4.063, 22.048], [7.283, 9.296, 20.139], [0.277, 7.562, 22.047], [10.454, 9.312, 23.86], [9.307, 7.562, 23.44], [1.224, 4.097, 18.446], [6.806, 2.342, 20.284], [5.526, 5.92, 18.066], [7.181, 6.964, 17.985], [0.526, 9.329, 18.155], [4.055, 4.059, 23.438], [8.056, 0.562, 21.855], [0.644, 7.307, 14.528], [8.012, 2.314, 23.814], [8.058, 7.561, 21.855], [0.253, 2.284, 18.525], [1.688, 5.899, 20.227], [6.644, 2.312, 22.339], [4.096, 5.838, 19.564], [6.935, 1.037, 18.099], [1.783, 7.681, 18.164], [2.806, 0.562, 21.851], [5.528, 0.562, 22.047], [9.309, 0.56, 23.438], [0.277, 0.562, 22.043], [1.391, 5.813, 22.334], [3.139, 7.71, 19.732], [5.203, 2.311, 23.864], [6.644, 9.311, 22.337], [7.98, 0.72, 19.779], [5.53, 7.561, 22.046], [9.306, 4.061, 23.441], [8.012, 9.314, 23.812], [8.01, 7.388, 19.686], [2.804, 4.062, 21.853], [10.453, 5.812, 23.862], [6.583, 2.153, 11.998], [7.849, 9.622, 14.731], [1.36, 0.922, 15.074], [9.283, 5.598, 19.728], [9.005, 3.333, 15.875], [5.774, 9.234, 14.554], [8.558, 2.598, 13.79], [9.942, 4.919, 14.571], [9.664, 8.682, 14.257], [7.642, 1.824, 15.853], [0.28, 5.806, 11.847], [4.874, 8.275, 13.01], [2.77, 4.789, 12.092], [9.894, 1.904, 12.559], [6.442, 2.436, 14.049], [0.092, 5.94, 16.728], [0.109, 2.152, 16.31], [8.313, 7.102, 14.453], [8.127, 10.492, 16.565], [1.57, 0.622, 18.172], [10.217, 0.26, 13.975], [4.605, 7.97, 18.172], [9.425, 0.256, 18.398], [2.409, 1.243, 11.734]]}, "structure_after_r2SCAN": {"cell_angstrom": [10.5, 10.5, 29.0], "elements": "O O O O O O O O O Si O O Si Si O Si Si Si O O O O O O O Si O O O O O Si O O O O O O O O O O Si Si Si O Si O O O Si O O O Si Si O O Si Si Si O Si O Si Si O O Si O Si Si O Hf O O O O O O O Hf Hf O O O Hf Hf O Hf O O O Hf Hf O Hf O O O Hf O O O O O O Hf O O O O Hf O O Hf O Hf Hf O O O O Hf O Hf O O O O O Hf O Hf Hf O Hf Hf O Hf O Hf O O O O Sn O Zr Zr O O Zr O O O O Sn Zr O O O Zr O O O O Zr", "tags": "100100010010101110101101110110001101111000110010000000101110111110110000222121121221112121122211111112121211212221111122122112111222221221222122111111111111111111111111", "positions_angstrom": [[0.348, 0.656, 11.355], [7.977, 2.748, 6.763], [0.426, 9.484, 7.345], [5.612, 0.771, 14.124], [2.584, 2.646, 5.636], [4.185, 0.449, 6.097], [9.515, 9.741, 5.159], [1.7, 5.782, 9.799], [2.039, 4.202, 7.662], [7.746, 1.691, 7.959], [1.876, 5.289, 15.128], [6.371, 1.012, 7.502], [3.173, 1.879, 8.983], [0.568, 9.525, 5.719], [2.919, 9.925, 12.191], [5.077, 4.398, 9.204], [1.783, 5.983, 11.402], [9.56, 9.828, 8.133], [6.26, 10.438, 10.282], [1.297, 8.131, 5.222], [8.728, 5.92, 10.041], [2.196, 2.363, 10.147], [8.597, 4.931, 5.522], [8.129, 5.315, 12.358], [7.455, 2.15, 9.487], [4.383, 9.637, 17.206], [0.085, 3.268, 6.134], [9.767, 3.566, 11.196], [4.974, 4.422, 10.835], [8.351, 9.051, 7.378], [9.152, 0.88, 7.963], [5.559, 10.349, 6.755], [5.967, 9.689, 16.754], [9.588, 8.845, 12.202], [2.138, 6.81, 7.397], [2.518, 7.36, 11.812], [9.673, 9.402, 9.669], [3.933, 0.564, 17.89], [3.857, 2.444, 12.312], [9.245, 4.48, 8.105], [2.243, 1.184, 7.788], [7.773, 6.522, 7.473], [9.377, 5.145, 11.329], [3.666, 8.509, 11.896], [9.147, 3.828, 6.597], [1.614, 5.299, 5.339], [4.091, 4.038, 12.149], [8.038, 7.598, 5.136], [1.598, 0.23, 5.386], [6.657, 4.666, 8.732], [1.607, 3.85, 6.143], [4.051, 5.562, 8.655], [10.165, 6.702, 6.502], [6.602, 9.758, 5.615], [7.026, 1.28, 10.794], [1.216, 6.734, 6.062], [3.786, 9.512, 15.688], [4.377, 8.587, 10.414], [4.942, 9.814, 9.542], [2.69, 1.112, 6.218], [8.217, 5.684, 13.906], [7.289, 4.776, 14.902], [9.681, 10.02, 11.146], [3.862, 0.538, 9.653], [0.439, 6.014, 15.187], [8.066, 5.465, 8.653], [4.402, 2.955, 8.686], [8.448, 0.639, 11.391], [8.619, 6.443, 6.1], [5.19, 9.317, 7.987], [2.451, 5.576, 8.41], [8.099, 9.102, 5.766], [5.093, 4.35, 21.981], [3.624, 7.85, 23.368], [2.328, 2.604, 23.743], [3.492, 4.28, 17.559], [4.77, 9.6, 23.794], [6.402, 6.049, 20.145], [9.35, 8.185, 18.651], [7.623, 4.352, 21.791], [8.965, 2.557, 19.968], [6.21, 6.1, 22.272], [0.959, 2.603, 22.268], [1.239, 2.529, 20.133], [6.105, 4.339, 18.164], [1.062, 9.685, 20.053], [0.961, 9.602, 22.266], [-0.011, 6.316, 18.546], [10.022, 2.6, 23.795], [2.655, 0.818, 19.656], [4.895, 2.942, 15.82], [2.329, 9.605, 23.741], [2.327, 6.106, 23.742], [3.624, 0.85, 23.371], [7.598, 4.274, 19.617], [4.823, 4.347, 13.585], [2.54, 4.367, 19.549], [3.698, 2.626, 19.499], [4.762, 6.191, 16.079], [1.251, 2.009, 13.534], [3.773, 4.678, 15.522], [2.374, 7.852, 21.784], [3.601, 9.659, 20.126], [4.768, 6.1, 23.794], [10.199, 9.944, 16.121], [7.578, 6.103, 23.747], [8.728, 3.786, 17.856], [4.968, 2.649, 17.863], [-0.157, 4.353, 21.982], [6.913, 9.584, 20.048], [-0.156, 7.852, 21.981], [10.022, 9.602, 23.794], [8.874, 7.852, 23.374], [0.859, 4.356, 18.432], [6.386, 2.624, 20.181], [5.176, 6.232, 18.032], [6.77, 7.332, 17.923], [0.199, 9.581, 18.204], [3.622, 4.349, 23.372], [7.624, 0.852, 21.789], [0.369, 7.538, 14.689], [7.58, 2.604, 23.748], [7.625, 7.851, 21.789], [-0.102, 2.557, 18.56], [1.27, 6.202, 20.135], [6.211, 2.602, 22.274], [3.706, 6.11, 19.506], [6.546, 1.331, 18.021], [1.361, 7.901, 18.081], [2.373, 0.852, 21.785], [5.096, 0.852, 21.981], [8.876, 0.85, 23.372], [-0.155, 0.852, 21.977], [0.959, 6.103, 22.268], [2.733, 7.945, 19.674], [4.77, 2.601, 23.798], [6.212, 9.601, 22.271], [7.576, 1.007, 19.737], [5.098, 7.851, 21.98], [8.874, 4.351, 23.375], [7.579, 9.604, 23.746], [7.633, 7.681, 19.627], [2.371, 4.352, 21.787], [10.021, 6.102, 23.796], [6.522, 2.196, 11.984], [7.618, 9.624, 14.948], [0.536, 1.038, 15.171], [8.904, 5.892, 19.655], [8.795, 3.763, 15.883], [5.499, 9.406, 14.588], [8.478, 2.855, 13.762], [9.764, 5.119, 14.359], [9.367, 8.794, 14.194], [7.537, 2.097, 15.799], [0.22, 5.936, 11.842], [4.787, 8.317, 13.04], [2.648, 4.789, 12.082], [9.716, 2.061, 12.494], [6.298, 2.624, 14.024], [-0.342, 5.823, 16.612], [-0.065, 2.526, 16.283], [8.083, 7.238, 14.169], [7.691, 10.809, 16.614], [1.2, 0.923, 18.062], [9.728, 0.436, 13.831], [4.117, 8.251, 18.046], [9.01, 0.468, 18.292], [2.378, 1.262, 11.82]]}, "run_times": ["melt and quench of 2 cells with the learned potential PET-MAD, 64 runs (168 atoms): 4,384 to 7,392 s each on 4 vCPUs (AMD EPYC).", "r²SCAN relaxation, 128 runs (168 atoms): 112 to 1,447 s each on 16 vCPUs (AMD EPYC, Intel Xeon).", "HSE06 single point, 4 runs (168 atoms): 461 to 690 s each on 16 vCPUs (AMD EPYC, Intel Xeon)."]}